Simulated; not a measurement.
{"property": "adsorption energy beyond DFT", "adsorbate": "SiCl4", "adsorbate_name": "silicon tetrachloride", "adsorbate_formula": "Cl4Si", "surface": "bare Pt(111)", "series": ["Adsorption of the chlorosilanes on bare Pt(111), changing the number of Cl", "Adsorption of the methylchlorosilanes on bare Pt(111), changing the number of Cl", "Adsorption of the compounds SiX4 on bare Pt(111), changing the ligands", "Adsorption of the compounds MCl4 on bare Pt(111), changing the central atom M", "Adsorption of SiCl4 on the close-packed faces of bare metals, changing the metal"], "definition": "The energy of the slab with one adsorbate, less those of the relaxed clean slab and the free adsorbate, so that a negative one means binding. It has no zero-point, thermal or spin–orbit term.", "slab": "The slab was cut from the bulk crystal, with 4 atomic layers. The lowest 2 are held at the bulk's places. Its cell has 64 Pt, and one adsorbate on one side, which is 0.94 per nm².", "structures": "A value beyond DFT is from single points on r²SCAN+rVV10's lattice and structures, and not at its own minimum. The structure with the adsorbate is the lowest found in which it stays whole, from poses that learned potentials proposed. No atom of it is within bonding distance of the surface, and it has no ordinary hydrogen bond.", "methods": {"RPA": "Exact exchange and the RPA's correlation on PBEsol's orbitals, with PAW, cutoffs of 570 eV for the orbitals and 200 eV for the response, and the DFT code's own corrections for that cutoff and for the mesh. It takes the whole slab, without spin, in a cell 26 Å high, with a shifted 2×2 mesh, and the free adsorbate in a box. The slab has Fermi–Dirac smearing of 0.1 eV.", "the functionals": "Plane-wave PAW DFT, with a dipole correction and Gaussian smearing of 0.2 eV, extrapolated to none. r²SCAN+rVV10 relaxed the slabs at a cutoff of 570 eV with a Γ-centred 3×3 mesh. rev-vdW-DF2 and vdW-DF2 each relaxed the lowest structure and its references again, with no search of its own (so a looser form may be lower in it) and with the slab scaled to its own lattice, at 510 eV (570 for vdW-DF2). The free adsorbate is in a box, at Γ with 0.01 eV of smearing. The DFT code's cutoffs are the middle of a smooth edge, and its single points have its search for lower electronic states. The slab's runs have no spin."}, "known_errors": {"beyond DFT": "This sort of face and adsorbate is unchecked against measurements. Against 16 measured energies of NH₃ and small organic molecules on Cu, Ag, Au and Pt, RPA erred by 0.12 eV (18%) on average, and missed our marks for changes between like cases; r²SCAN+rVV10 erred by 0.22 eV (31%) in the same cases. In tests of convergence alone, a finer mesh or a higher response cutoff moved the RPA by 0.01 eV (1%) on average.", "the functionals": "Against 16 measured energies of NH₃ and small organic molecules on Cu, Ag, Au and Pt, r²SCAN+rVV10 failed our check. It missed them by 0.22 eV on average (31% of their mean), always binding too strongly, and changes between like cases by 0.22 eV (42%). The other methods' errors in the energies were 11% in rev-vdW-DF2, 34% in vdW-DF2 and 55% in RPBE (4 cases). None of those adsorbates had Cl or Si. Against the RPA on its own structures, on Cu, Ru, Mo and TiN, r²SCAN+rVV10 bound molecules more strongly by 0.42 eV on average (44%, in 38 cases), and atoms and radicals by 0.45 eV (12%, in 17). rev-vdW-DF2 did so by 21% and 13%. In 70 random cases, two searches that were at least as thorough as this one differed by over 0.05 eV in five (by up to 1.2 eV, or about 50%), and in a sixth only one of them found a minimum with the molecule whole. So a lower structure is missed in a few per cent or more. In 25 cases, 1.3 to 2 times the area moved the energy by 0.02 eV on average (1%), and 0.19 at most. On ten metallic faces two more held layers moved CO's and O's energies by 0.06 eV on average (2%), and by 0.13 at most."}, "notes": ["The energies here count from the unsheared slab, with the crystal's own stacking.", "In r²SCAN+rVV10 the search also met a lower product of a reaction, so the whole adsorbate is at best metastable."], "adsorption_energy_eV": {"RPA": -0.47, "r²SCAN+rVV10": -0.7, "rev-vdW-DF2": -0.52, "vdW-DF2": -0.46}, "agreement": "All the methods agree on the sign.", "structure": {"about": "In Å, from the slab's nearest atom, with z along the outward normal.", "cell_ang": [[11.102, 0.0, 0.0], [-5.551, 9.615, 0.0], [0.0, 0.0, 28.0]], "adsorbate": ["Si 1.40 -0.83 3.79", "Cl 1.41 -2.74 3.12", "Cl -0.27 0.12 3.12", "Cl 1.40 -0.83 5.81", "Cl 3.05 0.14 3.12"], "nearest_atoms_of_the_slab": ["Pt 0.00 0.00 0.00", "Pt 2.79 0.00 0.00", "Pt 1.40 -2.42 0.00", "Pt 2.79 -4.82 -0.01", "Pt 0.00 -4.82 -0.01", "Pt -2.77 -0.01 -0.01", "Pt 5.56 -0.01 -0.01", "Pt 4.17 2.40 -0.01", "Pt -1.38 2.40 -0.01", "Pt -1.39 -2.41 0.00"]}, "run_times": ["the RPA on PBEsol's orbitals, in the DFT code (69 atoms): 314 s on one H100.", "the RPA on PBEsol's orbitals, in the DFT code (64 atoms): 251 s on one H200.", "the RPA on PBEsol's orbitals, for the free adsorbate, in the DFT code (5 atoms): 21 s on one H100."]}